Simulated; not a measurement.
{"material": "amorphous Zr₅₁Si₂₉N₂₀", "family": "amorphous metals", "design": {"base": "Zr", "second": "Si", "second_percent": 29, "third": "N", "third_percent": 20, "fourth": null, "fourth_percent": 0}, "nominal_atomic_percent": {"N": 20.0, "Si": 29.0, "Zr": 51.0}, "method": "One cell of this glass, which learned potentials quenched from the melt and DFT then relaxed. One cell's values scatter about the glass's. Where there is nitrogen, springs keep its atoms from pairing while a cell is hot, so a real melt might lose that nitrogen as gas. So fast a quench leaves more disorder than a real glass has, and the composition may really crystallise or unmix. VASP then calculated the cells in r²SCAN at one k-point, without spin. A cell counts as relaxed if no force is over 0.15 eV/Å. For the moduli, our DFT code relaxed the atoms of this cell further, to a tolerance of 0.01 eV/Å, in r²SCAN at one k-point, at VASP's volume and with spin treated as in VASP. Atoms moved by up to 0.55 Å, so the moduli are of a slightly different structure from the other values'. Our DFT code then relaxed the atoms again under each of six strains, at ±1%. A cell gives no moduli if an atom then moves by over 0.15 Å. One k-point is coarse for a metal, so a finer mesh could move the moduli either way. The moduli are Voigt's averages, an upper bound. Neighbours are counted within the mean of their solid-angle shells (but within 0.4 Å of the sum of their covalent radii for a pair with N), and their means are over the atoms. The mean bond length averages each kind of bond's median. The formation energy is from the elements' crystals and molecules, whose runs had their own cutoff and k-meshes, with no correction.", "check_against_measurements": {"summary": "Against measurements on amorphous metals, this method's mean error, and its root-mean-square error in a change, were: density 3% high and 9% (31 cases); Young's modulus 9% low and 17% (58 cases, and 2 with no value). Over amorphous materials of all sorts, they were 1% high and 2% for 50 bond lengths, and 1% high and 13% for 53 coordination numbers. No formation energy or thermal conductivity was compared. Magnetisations were compared almost only for alloys rich in Fe, Co and Ni. The spins start parallel, so a dilute alloy can keep a moment here and really be no ferromagnet, as Co₄₅Y₅₅ did, with 0.12 T. Moduli for which DFT relaxed the atoms under strain, as here, weren't compared with measurements. In those that were, a learned potential proposed how the atoms shift, which relaxes them less fully, and so gives stiffer values. So this record's method is probably further below measured moduli, on average, than that comparison shows.", "properties": {"density": {"bar": "missed, with an error in a change of 9%, against a bar of 5.5% and 80% for predicting no change", "least_change_taken_as_resolved": "10%"}, "Young's modulus": {"bar": "unchecked", "least_change_taken_as_resolved": "22%"}}}, "atoms_in_the_cell": {"N": 20, "Si": 29, "Zr": 51}, "density_g_per_cm3": 5.728, "youngs_modulus_gpa": 150.205, "mean_coordination": 10.3, "mean_bond_length_angstrom": 2.847, "formation_energy_ev_per_atom": -1.001, "bulk_modulus_gpa": 133.613, "shear_modulus_gpa": 57.215, "failures": [], "structure_from_the_learned_potential": {"cubic_cell_side_angstrom": 11.861, "positions_angstrom": {"N": [[2.483, 9.446, 2.764], [11.763, 3.71, 2.075], [1.447, 10.688, 6.16], [6.941, 2.845, 4.887], [0.711, 4.614, 10.083], [1.733, 9.029, 10.015], [5.126, 4.47, 6.308], [6.273, 0.436, 11.135], [7.408, 1.047, 8.64], [9.773, 0.784, 6.608], [8.561, 1.321, 3.149], [11.258, 2.172, 4.491], [1.5, 2.839, 7.602], [0.956, 0.664, 2.353], [7.589, 11.18, 4.945], [4.636, 10.133, 9.621], [3.344, 1.2, 9.362], [11.072, 11.043, 4.306], [3.133, 11.374, 0.174], [1.925, 2.434, 0.102]], "Si": [[5.119, 2.197, 1.996], [4.929, 11.51, 6.463], [11.089, 8.182, 7.966], [2.762, 6.703, 0.426], [3.597, 1.183, 4.79], [9.424, 5.016, 4.149], [9.96, 7.063, 11.029], [4.237, 8.392, 7.091], [2.836, 6.49, 7.807], [9.873, 4.386, 6.929], [0.08, 0.173, 9.133], [7.987, 8.533, 10.477], [10.52, 8.044, 3.105], [6.693, 7.369, 6.535], [8.67, 8.861, 6.295], [5.872, 7.561, 11.813], [5.963, 5.825, 3.388], [7.254, 6.412, 1.618], [4.285, 2.796, 8.997], [6.322, 10.355, 2.366], [10.016, 1.62, 11.2], [9.208, 9.616, 8.527], [7.92, 4.265, 8.536], [1.536, 6.301, 5.571], [8.851, 3.402, 0.41], [5.274, 4.209, 10.718], [9.985, 11.3, 0.646], [11.515, 7.947, 0.893], [2.672, 4.909, 3.608]], "Zr": [[0.093, 10.318, 2.426], [7.315, 4.875, 5.796], [9.09, 10.888, 3.627], [9.419, 1.872, 8.471], [7.096, 2.406, 10.392], [7.537, 3.623, 2.747], [7.568, 5.694, 10.998], [2.967, 5.061, 10.054], [0.113, 4.158, 4.115], [2.967, 3.919, 6.551], [9.066, 2.201, 5.117], [2.119, 9.334, 0.471], [4.297, 6.527, 5.186], [6.17, 9.57, 5.067], [0.895, 0.516, 4.486], [10.106, 5.559, 1.601], [2.316, 2.454, 2.327], [4.611, 8.217, 2.32], [1.589, 9.121, 7.709], [0.82, 0.548, 0.253], [10.616, 1.898, 2.342], [10.324, 4.42, 10.184], [4.918, 3.567, 4.3], [1.405, 2.477, 9.701], [5.388, 0.237, 9.083], [6.179, 2.422, 7.034], [1.475, 7.374, 2.996], [3.634, 11.406, 2.302], [5.455, 5.554, 8.164], [2.387, 0.595, 7.285], [6.409, 0.831, 4.155], [2.637, 11.023, 9.958], [0.749, 7.027, 10.234], [8.019, 7.35, 4.016], [3.965, 1.599, 11.578], [7.885, 11.529, 6.989], [10.737, 6.9, 5.58], [1.012, 4.397, 0.459], [2.99, 9.922, 4.931], [11.259, 9.672, 10.484], [8.262, 11.367, 10.278], [11.643, 2.15, 6.673], [7.439, 0.689, 1.197], [6.386, 9.202, 8.472], [3.802, 8.129, 9.894], [0.456, 5.007, 7.856], [8.579, 8.844, 1.156], [8.877, 6.761, 8.27], [5.429, 10.314, 11.649], [4.578, 4.961, 1.311], [11.069, 10.861, 6.536]]}}, "structure_relaxed_by_dft": {"cubic_cell_side_angstrom": 11.855, "positions_angstrom": {"N": [[2.431, 9.519, 2.789], [11.763, 3.683, 2.059], [1.444, 10.721, 6.108], [6.938, 2.811, 4.93], [0.73, 4.655, 10.019], [1.79, 9.072, 10.002], [5.172, 4.437, 6.347], [6.305, 0.456, 11.137], [7.408, 1.065, 8.59], [9.783, 0.815, 6.631], [8.499, 1.513, 3.075], [11.311, 2.161, 4.508], [1.507, 2.882, 7.521], [0.835, 0.706, 2.282], [7.551, 11.172, 4.912], [4.683, 10.093, 9.628], [3.38, 1.229, 9.399], [11.081, 10.992, 4.271], [3.231, 11.379, 0.19], [1.865, 2.451, 0.046]], "Si": [[5.054, 2.213, 2.019], [4.976, 11.585, 6.478], [11.215, 8.075, 7.876], [2.628, 6.745, 0.429], [3.576, 1.061, 4.641], [9.367, 4.977, 4.127], [9.955, 7.035, 11.0], [4.204, 8.46, 7.104], [2.853, 6.545, 7.819], [9.876, 4.375, 6.888], [0.233, 0.119, 8.996], [8.099, 8.533, 10.419], [10.502, 8.016, 3.007], [6.709, 7.305, 6.557], [8.656, 8.847, 6.307], [5.803, 7.549, 0.107], [5.905, 5.827, 3.351], [7.304, 6.358, 1.619], [4.286, 2.84, 9.019], [6.403, 10.287, 2.361], [9.9, 1.651, 11.246], [9.284, 9.611, 8.51], [7.975, 4.258, 8.547], [1.492, 6.256, 5.533], [8.799, 3.484, 0.406], [5.225, 4.147, 10.919], [9.958, 11.267, 0.59], [11.584, 7.883, 0.837], [2.596, 4.872, 3.774]], "Zr": [[0.036, 10.3, 2.339], [7.334, 4.809, 5.814], [9.12, 10.336, 3.93], [9.412, 1.816, 8.506], [7.092, 2.437, 10.418], [7.456, 3.607, 2.725], [7.455, 5.758, 10.939], [3.011, 5.098, 10.048], [0.03, 4.158, 4.112], [2.981, 4.081, 6.625], [9.072, 2.168, 5.021], [2.12, 9.386, 0.471], [4.294, 6.546, 5.225], [6.133, 9.509, 5.129], [0.88, 0.425, 4.456], [10.085, 5.589, 1.578], [2.168, 2.474, 2.289], [4.536, 8.28, 2.429], [1.633, 9.266, 7.737], [0.694, 0.583, 0.166], [10.61, 1.86, 2.321], [10.317, 4.388, 10.148], [4.859, 3.509, 4.385], [1.473, 2.525, 9.641], [5.427, 0.234, 9.096], [6.165, 2.394, 7.04], [1.498, 7.412, 2.966], [3.738, 11.376, 2.293], [5.503, 5.482, 8.24], [2.476, 0.667, 7.249], [6.389, 0.813, 4.197], [2.689, 11.052, 9.972], [0.758, 7.047, 10.142], [7.977, 7.305, 4.033], [3.929, 1.622, 11.601], [7.907, 11.508, 6.958], [10.688, 6.916, 5.447], [0.964, 4.442, 0.393], [3.122, 10.055, 5.0], [11.31, 9.675, 10.503], [8.268, 11.351, 10.244], [11.643, 2.111, 6.674], [7.474, 0.651, 1.241], [6.435, 9.182, 8.444], [3.851, 8.12, 9.958], [0.423, 5.049, 7.826], [8.614, 8.846, 1.117], [8.928, 6.757, 8.249], [5.454, 10.342, 11.659], [4.28, 4.961, 1.492], [11.073, 10.827, 6.523]]}}, "run_times": ["tight r²SCAN relaxation in our DFT code, 6 runs (100 atoms): 21 to 91 s each on 16 vCPUs (AMD EPYC).", "r²SCAN relaxations in our DFT code at a strain of each sign, 26 runs (100 atoms): 39 to 134 s each on 16 vCPUs (AMD EPYC, Intel Xeon)."]}